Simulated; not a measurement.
{"formula": "Sr2Rh2Ga", "space_group": "C2/c", "property": "orbital make-up of the electronic states", "method": {"name": "r²SCAN, with Löwdin's projections of the states", "program": "our DFT code", "known_error": "In our tests on 61 crystals, our DFT code and VASP agreed within 0.05 eV on a centre and 1 point on a share nine times in ten, but another choice of orbitals often changes a share by 10 to 60% of itself, and typically moves a centre by 0.1 eV, or by 0.3 for an early metal's d and 0.7 for a metal's p."}, "notes": ["Our DFT code projects the states on free atoms' orbitals, made orthogonal by Löwdin's method, and our own script averages over energy, so counts and shares are approximate.", "A shell's centre is the mean energy of the middle 80% of its filled states, over all its element's atoms, and its marks are the means around their 10% and 90% points. Its count includes its share of the bonds, so a formally empty shell has one too.", "Energies are from the Fermi level, and states are counted down to −12 eV, or −17 for Ga 4s and Ga 4p. A shell may have gaps between its marks, so its centre is a mean and needn't be a level. Weight in a distant band can pull a mark far out, and the centre too.", "Densities of states are of both spins, and are converged to about 5%, except beside narrow peaks and in dips. Those at the Fermi level are averaged over about 0.1 eV, so beside a steep edge they take in its tail.", "The rest of the states lies in shells that aren't named, such as most elements' outer s, or in no orbital, as between the atoms. Most metals' empty p shells aren't projected on, so their neighbours' counts and shares take in part of that weight.", "The empty d shell of Sr is projected on for the shares, and not for the counts.", "The d shell of Sr is wide enough to take in part of the neighbours' states, so its weight at the Fermi level can be too high."], "structure": {"cell": {"a": 10.244, "b": 5.983, "c": 7.662, "beta": 102.15}, "sites": [["Sr", "8f", 0.1475, 0.1345, 0.143], ["Rh", "8f", 0.1329, 0.3618, 0.5099], ["Ga", "4e", 0, 0.5827, 0.25]], "relaxed_in": "r²SCAN", "starting_structure": "a calculated one from the Open Quantum Materials Database"}, "values": {"filled_shells": {"Rh 4d": {"electrons_per_atom": 8.7, "centre_eV": -1.83, "lower_mark_eV": -3.0, "upper_mark_eV": -0.8}, "Ga 4s": {"electrons_per_atom": 1.4, "centre_eV": -6.41, "lower_mark_eV": -7.2, "upper_mark_eV": -2.1}, "Ga 4p": {"electrons_per_atom": 2.3, "centre_eV": -2.56, "lower_mark_eV": -3.6, "upper_mark_eV": -0.8}}, "states_at_the_fermi_level_per_eV_per_atom": 0.38, "mean_states_per_eV_per_atom_in_ranges_from_the_fermi_level": {"−1.5 to 0 eV": 1.05, "−0.3 to 0 eV": 0.45, "0 to 0.3 eV": 0.36, "0 to 1.5 eV": 0.44}, "shares_at_the_fermi_level_percent": {"Rh 4d": 37, "Sr 4d": 22, "Ga 4p": 20, "Ga 4s": 3, "the rest": 18}, "states_at_the_fermi_level_per_eV_per_atom_of_its_element": {"Sr 4d": 0.21, "Rh 4d": 0.36, "Ga 4s": 0.064, "Ga 4p": 0.38}}, "ground_state": {"method": "r²SCAN", "program": "our DFT code", "energy_above_hull_meV_per_atom": 0, "magnetic_order": "none"}, "notes_on_the_results": {"notes": ["Within 1.5 eV of the Fermi level the density of states, per eV and atom and averaged over about 0.1 eV, is highest (3.02) at the lower end of that range. Within 1.5 eV of the Fermi level it is lowest (0.19) at +0.95 eV."]}, "run_times": {"this_property": ["Our DFT code, r²SCAN single point with density of states, 2 runs (10 atoms, 245 k-points, 1,521-point k-mesh for the density of states): 48 to 52 s each on 16 vCPUs (AMD EPYC).", "Of these, the runs added for the analysis of the shells (methods run: r²SCAN) used 13 vCPU-minutes.", "Of these, the runs added for the analysis of the Fermi level (methods run: r²SCAN) used 14 vCPU-minutes.", "A calculation may also rest on runs that weren't added for it."]}}